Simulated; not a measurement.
{"formula": "La6Ag3Ga", "space_group": "P2_1/m", "property": "Bader charges", "method": {"name": "r²SCAN, with Bader's analysis of the density", "program": "our DFT code", "known_error": "In our tests on over 100 crystals, our DFT code's and VASP's mean charges of an element differed by 0.01 e in the median, and by about 0.3 e at most, in perchlorates, where our DFT code's match a calculation with all the electrons."}, "notes": ["Sites are numbered by element in the order of the structure's list, and are given only where an element's atoms differ by 0.05 e or more.", "A Bader charge is not an oxidation state: in a salt it's usually smaller, and in an alloy it also counts how the atoms share the space.", "Our own script averages the atoms' charges, and gives any maximum of the density on a bond between two like atoms of a non-metal or metalloid to those atoms.", "Electrons between the atoms, as in an electride, count as an atom's unless the density has a maximum there."], "values": {"mean_charges_e": {"La": 1.02, "Ag": -1.45, "Ga": -1.78}, "charges_of_unlike_sites_e": {"La1": 1.12, "La2": 1.05, "La3": 1.13, "La4": 0.69, "La5": 0.95, "La6": 1.17, "Ag1": -1.37, "Ag2": -1.73, "Ag3": -1.24}, "mean_basin_volumes_Å3": {"La": 27.5, "Ag": 31.8, "Ga": 34.7}}, "structure": {"cell": {"a": 9.605, "b": 5.164, "c": 12.202, "beta": 102.86}, "sites": [["La", "2e", 0.0212, 0.25, 0.0958], ["La", "2e", 0.1558, 0.25, 0.7118], ["La", "2e", 0.3736, 0.25, 0.3648], ["La", "2e", 0.6146, 0.25, 0.1553], ["La", "2e", 0.627, 0.25, 0.8837], ["La", "2e", 0.7874, 0.25, 0.4944], ["Ag", "2e", 0.039, 0.25, 0.3592], ["Ag", "2e", 0.2801, 0.25, 0.9703], ["Ag", "2e", 0.8583, 0.25, 0.7544], ["Ga", "2e", 0.4405, 0.25, 0.6341]], "relaxed_in": "r²SCAN", "starting_structure": "a calculated one from the Alexandria database"}, "ground_state": {"method": "r²SCAN", "program": "our DFT code", "energy_above_hull_meV_per_atom": 34, "magnetic_order": "none"}, "run_times": {"this_property": ["Our DFT code, r²SCAN single point with Bader charges (20 atoms, 150 k-points): 57 s on 16 vCPUs (Intel Xeon)."]}}